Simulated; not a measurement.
{"formula": "TiRh", "space_group": "P4/mmm", "property": "relaxed structure and ground state", "method": {"name": "PBE+D3", "program": "dft", "in_general": "The crystal is relaxed with density functional theory in a plane-wave PAW code, using PBE+D3, with spin. That is PBE, a GGA functional, with the D3(BJ) correction for dispersion forces. DFT starts from a learned potential's guess (PET-MAD or PET-OMat) where that lies near the starting structure, and from the starting structure too where the guess goes far. A few collinear magnetic orders are tried wherever a moment survives, and the relaxation keeps the starting symmetry unless such an order lowers it. All this is at 0 K, for perfectly ordered crystals, without zero-point energy, spin–orbit coupling or a Hubbard U."}, "values": {"volume_Å3_per_atom": 14.43, "density_g_per_cm3": 8.67, "formation_energy_eV_per_atom": -0.757, "band_gap_eV": 0.0, "magnetic_order": "none"}, "structure": {"cell": {"a": 2.925, "c": 3.375}, "sites": [["Ti", "1a", 0, 0, 0], ["Rh", "1d", 0.5, 0.5, 0.5]], "relaxed_in": "PBE+D3", "starting_structure": "a calculated one from the Materials Project", "before_relaxation": {"space_group": "P4/mmm", "cell": {"a": 2.941, "c": 3.411}, "sites": [["Ti", "1a", 0, 0, 0], ["Rh", "1d", 0.5, 0.5, 0.5]]}}, "notes_on_the_results": {"notes": ["Relaxed TiRh: space group P4/mmm, 2 atoms in the primitive cell, 14.43 Å³ per atom, 8.67 g/cm³", "Neighbours: Ti has 8 Rh at 2.67 Å and 6 Ti (4 at 2.92 and 2 at 3.37 Å). Rh has 8 Ti at 2.67 Å and 4 Rh at 2.92 Å [cuboctahedron].", "Formation energy: −0.757 eV per atom, from ω-Ti (space group P6/mmm; PBE+D3 puts this form 15 meV per atom lower than hcp Ti) and fcc Rh (space group Fm-3m).", "Magnetism: no moments. No lower state came from starting with parallel or opposed spins.", "Band gap (PBE+D3): none, so it is a metal. The density of states at the Fermi level, averaged over about 0.1 eV, is 1.29 per eV per atom."]}, "run_times": {"this_calculation": ["PBE+D3 single point, 16 runs: from 4 s (2 atoms, 288 k-points, spin-polarised) to 8 s (4 atoms, 1,000 k-points, spin-polarised, light settings) on 4 vCPUs (Intel Xeon), summing to 89 s.", "PBE+D3 relaxation, 2 runs (2 atoms): 6 s (2,880 k-points, 5 steps) and 10 s (7,220 k-points, 4 steps) on 4 vCPUs.", "PBE+D3 single point with band energies (2 atoms, 1,452 k-points, bands at 580 k-points): 4 s on 4 vCPUs (Intel Xeon).", "s-dftd3, D3 dispersion energies at several volumes (2 atoms): 1 s on 4 vCPUs (AMD EPYC).", "Together these used 7.3 vCPU-minutes."]}}